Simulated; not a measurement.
{"formula": "AgCoF4", "space_group": "P2_1/c", "property": "orbital make-up of the electronic states", "method": {"name": "r²SCAN+U (U = 2.3 eV on Co), with Löwdin's projections of the states", "program": "our DFT code", "known_error": "In our tests on eleven compounds of Cr to Ni, VASP's U, which acts on other orbitals than our DFT code's, gave the d states 1 to 9 points more of the valence edge, in one made the lowest empty state another band's, and moved the d states' centre up by up to 0.4 eV and the anion's p down by up to 0.6 in the five where those were compared, while another choice of orbitals often changes a share by 10 to 60% of itself."}, "notes": ["Our DFT code projects the states on free atoms' orbitals, made orthogonal by Löwdin's method, and our own script averages over energy, so counts and shares are approximate.", "A shell's centre is the mean energy of the middle 80% of its filled states, over all its element's atoms, and its marks are the means around their 10% and 90% points. Its count includes its share of the bonds, so a formally empty shell has one too.", "What a shell has below the lowest energy that is counted, as in the 2s bands of N, O and F, is left out, so its count can be short.", "Energies are from the valence-band top, and states are counted down to −12 eV. A shell may have gaps between its marks, so its centre is a mean and needn't be a level. Weight in a distant band can pull a mark far out, and the centre too.", "The U lowers the filled states of the shell that it acts on and raises the empty ones, so these figures depend on its size.", "The shares of the highest filled and the lowest empty state are means over any states that are degenerate with them. Those within 0.3 eV can differ, since a flatter band nearby can outweigh that state.", "The rest of the states lies in shells that aren't named, such as most elements' outer s, or in no orbital, as between the atoms. Most metals' empty p shells aren't projected on, so their neighbours' counts and shares take in part of that weight.", "The remaining notes are on the crystal's structure and ground state.", "In our tests on five chlorides and bromides, the gap in r²SCAN with a U was up to 1.5 eV too narrow. We have tested no fluoride, whose gap may be several eV too narrow.", "r²SCAN+U can choose the wrong magnetic order, or give one to a crystal that really has none."], "caution": "The crystal's structure or ground state is in some doubt; see the notes after the results.", "structure": {"cell": {"a": 5.602, "b": 5.095, "c": 5.339, "beta": 97.43}, "sites": [["Ag", "2a", 0, 0, 0], ["Co", "2d", 0.5, 0, 0.5], ["F", "4e", 0.1949, 0.1309, 0.4098], ["F", "4e", 0.3909, 0.6904, 0.2875]], "relaxed_in": "r²SCAN+U (U = 2.3 eV on Co)", "starting_structure": "a guess, made by putting other elements into another crystal's structure, and relaxing or resizing it with learned potentials"}, "values": {"filled_shells": {"Ag 4d": {"electrons_per_atom": 9.8, "centre_eV": -1.1, "lower_mark_eV": -2.8, "upper_mark_eV": -0.4}, "Co 3d": {"electrons_per_atom": 6.7, "centre_eV": -5.65, "lower_mark_eV": -7.9, "upper_mark_eV": -2.1}, "F 2p": {"electrons_per_atom": 5.7, "centre_eV": -4.24, "lower_mark_eV": -6.3, "upper_mark_eV": -2.4}}, "shares_within_0.3_eV_of_the_valence_band_top_percent": {"Ag 4d": 72, "F 2p": 19, "Co 3d": 6, "the rest": 2}, "shares_within_0.3_eV_of_the_conduction_band_bottom_percent": {"Co 3d": 78, "F 2p": 14, "Ag 4d": 7, "the rest": 2}, "shares_of_the_highest_filled_state_percent": {"Ag 4d": 75, "F 2p": 24, "the rest": 1}, "shares_of_the_lowest_empty_state_percent": {"Co 3d": 87, "F 2p": 11, "Ag 4d": 1, "the rest": 1}}, "ground_state": {"method": "r²SCAN+U", "program": "our DFT code", "energy_above_hull_meV_per_atom": 0, "magnetic_order": "antiferromagnetic"}, "notes_on_the_results": {"notes": ["The remaining notes are on the crystal's structure and ground state.", "The crystal's relaxation began in space group P-1 with 12 atoms in the primitive cell, and ended within 0.03 Å of the higher symmetry of space group P2_1/c.", "The electrons with a U may settle in several states, and this is the lowest that a search found in this cell."]}, "run_times": {"this_property": ["Our DFT code, r²SCAN+U single point with density of states (12 atoms, 6×6×6 k-mesh, 1,210-point k-mesh for the density of states, spin-polarised): 73 s on 16 vCPUs (AMD EPYC)."]}}